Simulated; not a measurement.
{"formula": "Mg3ZnTe4", "space_group": "P-43m", "property": "point defect", "of": {"defect": "interstitial H"}, "method": {"name": "r²SCAN+rVV10 supercell at one k-point, searched from several starting structures in PBEsol, corrected for its size, and set against HSE06's band edges", "program": "VASP 6.6.1, with our DFT code for the band edges and the permittivity, and pydefect 0.10.1 for the correction", "known_error": "Hydrogen's levels were 0.07 eV from measured ones on average in eight semiconductors; formation energies were 0.5 eV off for Schottky and Frenkel pairs, nearly all in halides, and a like calculation of neutral oxygen vacancies was 0.8 eV off."}, "notes": ["H₂ is taken as no richer than at 1000 K and 1 bar, and all else is at 0 K.", "Only a few of its possible places were calculated, so a lower one may have been missed. Only the nearest neighbours are listed, so longer bonds may be left out. HSE06 often makes so wide a gap too narrow, by a few tenths of an eV or, in the widest, by over 2 eV, so levels may lie further from one edge or both than is given, and one just inside the true gap may be missed. The edges' error also passes into the formation energies of charged states, and of those with a shallow or localised carrier.", "The remaining notes are on the crystal's structure and ground state.", "The gap in r²SCAN+rVV10 is typically 20 to 30% too narrow, by our tests.", "With spin–orbit coupling a gap in r²SCAN+rVV10 is usually too narrow, so it needn't be nearer the real one than the gap without."], "values": {"host_band_gap_eV": 2.82, "stable_charges": [1, -1], "transition_levels": [{"charges": "+1/-1", "above_valence_band_eV": 1.3, "below_conduction_band_eV": 1.52}], "formation_energy_with_fermi_level_at_valence_band_top_eV": {"+1": 0.69, "-1": 3.3}, "formation_energy_with_fermi_level_in_mid_gap_eV": 1.89, "growth_for_these_energies": {"favours_the_defect": "most", "chemical_potentials_from_elements_at_0_K_eV": {"H": -0.71}, "in_equilibrium_with": ["H₂ gas at 1000 K and 1 bar"]}}, "structure": {"cell": {"a": 6.351}, "sites": [["Mg", "3c", 0, 0.5, 0.5], ["Zn", "1a", 0, 0, 0], ["Te", "4e", 0.242, 0.242, 0.242]], "relaxed_in": "r²SCAN+rVV10", "starting_structure": "a calculated one from the Alexandria database"}, "ground_state": {"method": "r²SCAN+rVV10", "program": "our DFT code", "energy_above_hull_meV_per_atom": 15, "magnetic_order": "none"}, "notes_on_the_results": {"notes": ["Charges from +1 to −1 were calculated, in a supercell of 48 atoms whose images lie 11.0 Å apart. There, at one k-point, VASP relaxed ten defect structures with PBEsol, and then, with r²SCAN+rVV10, the best at each charge that the defect held. A relaxation stops, often at its first step in the second functional, once it is predicted to gain under 4 meV more in the first or 8 meV in the second, and that gain is counted. One that runs out of steps may have up to 50 meV left. The size correction (after Kumagai and Oba) uses a static permittivity of 8.0.", "Aligned by the mean electrostatic potential, HSE06's valence-band top lies 0.27 eV below r²SCAN+rVV10's, and its conduction-band bottom 0.15 eV above r²SCAN+rVV10's, whose gap is 2.40 eV with the supercell's settings. These values leave out spin–orbit coupling, which narrows the ground state's gap by 0.26 eV. Unless it is said below, a deep level stays put while those edges move, so its depth changes by that edge's shift.", "The level (+1/−1) takes more than one electron at once (negative U), and there the charge 0 lies 0.36 eV higher.", "At a charge of +1, it has 1 Te at 1.69 Å. At a charge of −1, it has 3 Mg at 2.02 Å.", "The following capture's numbers are only for information, and aren't settled, since one of its two states is never stable. At a charge of 0 the defect can capture an electron from the conduction-band bottom, which frees 1.88 eV. The atoms then move, by 7.2 amu^½ Å in mass-weighted distance, and give 1.15 eV to phonons, so the emission peaks at 0.73 eV. Of that relaxation, 0.09 eV is the correction for the cell's size, mostly for the ions' polarisation beyond it. The motion and its forces are only those within the cell. By the forces that set off that motion, the phonons' mean energy is 52 meV, and so the Huang–Rhys factor is 22. That makes the band 0.57 eV wide at half its height in the cold, and 0.66 eV at 300 K. The two states' parabolas cross 0.11 eV up, which is the classical barrier to capture without light. Any error in HSE06's gap passes into these energies. This capture is at the level (0/−1), 0.94 eV above the valence-band top and 1.88 eV below the conduction-band bottom. That isn't among the levels above, since the state at a charge of 0 misses being stable by 0.36 eV where it comes nearest. In that state the hole traps itself. 33% of its orbital is on one Te, with 33% on one H nearby. The Te's bond to Zn, of 2.64 Å, lengthens by 0.04 Å, and its 3 bonds to Mg, of 2.75 to 2.77 Å, lengthen by 0.04 Å. Of the atoms that hold it, one H and one Te close from 3.20 to 2.51 Å.", "With the Fermi level at the valence-band top, the formation energy is 2.36 eV at a charge of 0. By these runs that charge is never stable."]}, "run_times": {"this_property": ["Our DFT code, r²SCAN single point, 2 runs (8 atoms): 4 s (32 k-points) and 30 s (256 k-points) on 4 vCPUs (Intel Xeon).", "Our DFT code, r²SCAN single point with band energies, 3 runs (8 atoms): from 7 s (32 k-points, bands at 4 k-points) to 11 s (32 k-points, bands at 19 k-points) on 4 vCPUs (Intel Xeon), summing to 25 s.", "Our DFT code, HSE06 single point (8 atoms, 32 k-points): 23 s on 16 vCPUs (Intel Xeon).", "Our DFT code, r²SCAN DFPT Γ-point phonons, permittivity and Born charges with their ground state (8 atoms, 54 k-points, 96-point k-mesh for the field's response in a reduced basis): 14 min on 4 vCPUs (Intel Xeon).", "pydefect, finite-size charge corrections, 18 runs: 2 to 3 s each on 4 vCPUs (Intel Xeon), summing to 39 s.", "Its runs, timed or not, include those on the perfect crystal, and any on an element, but not those behind its hull of competing phases."]}}